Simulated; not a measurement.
{"formula": "Ca3Cu2O4Cl2", "space_group": "I4/mmm", "property": "electric field gradients and quadrupole couplings", "method": {"name": "r²SCAN+U (U = 3 eV on Cu)", "program": "dft", "known_error": "In our tests on 74 crystals, none a known magnet or with a U, 83 quadrupole couplings lay typically 10% from the measured ones, but small ones can be far off, and in four salts with nearly degenerate d orbitals Fe's Mössbauer splittings were mostly 1.6 to 3 times too large."}, "notes": ["The gradients are for atoms at rest. Vzz is the tensor's principal value of largest size. A coupling is the size of eQVzz/h, for the isotope's tabulated quadrupole moment Q (Stone, IAEA, INDC(NDS)-0833, 2021). A site's number counts its element's sites in the structure's order.", "The gradients are those of the magnetic state, whose order, uneven filling of the orbitals or slight distortion can give a site a gradient or an asymmetry that the structure's symmetry forbids. Where it makes a site's atoms differ, the largest is given. An NQR line leaves out the hyperfine field of that order, which would split it.", "The remaining notes are on the crystal's structure and ground state.", "In our tests on ten oxides and oxychlorides of divalent Cu, the gap in r²SCAN with a U missed measured ones by 0.4 eV on average, and was from 1.0 too narrow to 0.4 too wide.", "r²SCAN+U can choose the wrong magnetic order, or give one to a crystal that really has none."], "caution": "The crystal's structure or ground state is in some doubt; see the notes after the results.", "structure": {"cell": {"a": 3.853, "c": 21.43}, "sites": [["Ca", "2a", 0, 0, 0], ["Ca", "4e", 0, 0, 0.1458], ["Cu", "4e", 0, 0, 0.4283], ["O", "8g", 0, 0.5, 0.0741], ["Cl", "4e", 0, 0, 0.2994]], "relaxed_in": "r²SCAN+U (U = 3 eV on Cu)", "starting_structure": "a calculated one from the Materials Project"}, "values": {"sites": {"Ca1": {"Vzz_1e21_V_per_m2": -0.89, "asymmetry": 0.0, "isotope": "43Ca", "quadrupole_coupling_size_MHz": 0.874, "highest_NQR_line_MHz": 0.187}, "Ca2": {"Vzz_1e21_V_per_m2": 0.46, "asymmetry": 0.0, "isotope": "43Ca", "quadrupole_coupling_size_MHz": 0.451, "highest_NQR_line_MHz": 0.097}, "Cu": {"Vzz_1e21_V_per_m2": -5.79, "asymmetry": 0.0, "Vzz_axis": "along c", "isotope": "63Cu", "quadrupole_coupling_size_MHz": 30.8, "highest_NQR_line_MHz": 15.4}, "O": {"Vzz_1e21_V_per_m2": 9.91, "asymmetry": 0.31, "isotope": "17O", "quadrupole_coupling_size_MHz": 6.13, "highest_NQR_line_MHz": 1.81}, "Cl": {"Vzz_1e21_V_per_m2": -0.4, "asymmetry": 0.0, "isotope": "35Cl", "quadrupole_coupling_size_MHz": 0.795, "highest_NQR_line_MHz": 0.398}}}, "ground_state": {"method": "r²SCAN+U", "program": "dft", "energy_above_hull_meV_per_atom": 0, "magnetic_order": "antiferromagnetic"}, "notes_on_the_results": {"notes": ["By Löwdin's projections, Cu's d orbitals hold 9.33 electrons, and dxy + dx²−y² − (dxz + dyz)/2 − dz² is −0.53, with z along the axis of Vzz. These counts move charge from anions to cations, so they compare only between sites with like neighbours, and to about 0.03 electron. A positive imbalance makes Vzz more positive, but uneven p orbitals, which aren't counted, often outweigh it.", "The remaining notes are on the crystal's structure and ground state.", "The electrons with a U may settle in several states, and this is the lowest that a search found in this cell."]}, "run_times": {"this_property": ["r²SCAN+U single point with electric field gradients (22 atoms, 128 k-points, spin-polarised): 15 s on 16 vCPUs (AMD EPYC).", "r²SCAN+U single point (22 atoms, 128 k-points, spin-polarised): 26 s on 16 vCPUs (AMD EPYC).", "Together these used 11 vCPU-minutes."]}}